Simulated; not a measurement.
{"formula": "TiTaB3", "space_group": "Cmcm", "property": "optical response and colour of a metal", "method": {"name": "r²SCAN", "program": "dft", "known_error": "In our tests on 21 metals, its reflectance near 633 nm missed the measured one by 4 percentage points in the median, but by 19 to 28 in copper, TiN and AuAl₂, and in an earlier test by 38 in VN."}, "notes": ["The spectrum is that of independent particles, without local fields or spin–orbit coupling. The free electrons' damping isn't calculated, but taken as 0.1 eV. The transitions between bands are smeared by 0.1 eV, and their lifetimes, which would smooth peaks and dips, are left out.", "A reflectance is a flat surface's at normal incidence, and the colour is that of its mirror reflection in daylight. They and ε are means over polarisations. The film is free-standing and has that mean ε, and the sunlight is AM1.5G. The sphere is far smaller than the wavelength, and a value for a range is a mean over photon energy.", "The lowest plasmon is taken as the first energy at which ε₁ rises through zero with an ε₂ under 2, or under 5 if that zero is sharp. The strongest peak of energy loss can lie far higher. Over 8 eV ε₁ often grazes zero, so the plasmon can be many eV wide, and another zero could have counted. Its energy hasn't been tested against measurement."], "values": {"unscreened_plasma_energy_of_free_electrons_eV": 4.06, "least_unscreened_plasma_energy_over_polarisations_eV": 3.79, "polarisation_of_plasmon_and_onset": "along c", "lowest_plasmon_eV": 23.77, "interband_onset_eV": null, "reflectance_percent": {"450 nm": 49, "550 nm": 51, "633 nm": 53, "650 nm": 54}, "permittivity_at_633_nm": {"ε1": 1.6, "ε2": 21}, "interband_ε2": {"0.5 eV": 50, "0.75 eV": 40, "1 eV": 34, "1.25 eV": 32, "1.5 eV": 28, "2 eV": 20, "3 eV": 15, "5 eV": 11}, "colour_CIELAB": {"L*": 77, "a*": 1, "b*": 2, "C*": 2}, "sunlight_absorbed_by_an_opaque_piece_percent": 43, "daylight_through_a_10_nm_film_percent": 23, "width_of_hyperbolic_range_eV": 0.0, "absorption_of_a_small_sphere_in_water_um2_per_um3": {"400 to 700 nm": 13, "700 to 1350 nm": 4.8}, "mean_interband_ε2_from_800_to_2500_nm": 36}, "structure": {"cell": {"a": 3.259, "b": 19.193, "c": 3.077}, "sites": [["Ti", "4c", 0, 0.0681, 0.25], ["Ta", "4c", 0, 0.7974, 0.25], ["B", "4c", 0, 0.3868, 0.25], ["B", "4c", 0, 0.4774, 0.25], ["B", "4c", 0, 0.6626, 0.25]], "relaxed_in": "r²SCAN", "starting_structure": "a calculated one from the Alexandria database"}, "ground_state": {"method": "r²SCAN", "program": "dft", "energy_above_hull_meV_per_atom": 16, "magnetic_order": "none"}, "notes_on_the_results": {"notes": ["The free electrons' plasma energy is 4.06 eV (3.9 along a, 3.8 along b and 4.4 along c). The plasmon is given for light polarised along c, where the crystal conducts best. That polarisation's ε₁ first rises through zero at 1.20 eV, but with an ε₂ of 30 that is too damped to count as a plasmon. The lowest zero that is sharp, or has little loss, is the plasmon at 23.77 eV.", "For light polarised along c, the ε₂ of the transitions between bands is already over 1 at 0.3 eV, the lowest energy that is looked at, so no onset is given. A clear window, in which it stays under 1 just above the plasmon, is looked for only where the plasmon lies under 5 eV.", "At 633 nm, depending on the polarisation, it reflects 53% along a, 54% along b and 52% along c, a contrast of 2 points.", "The absorption of a small sphere of it in water has no strong, clear peak between 0.5 and 5 eV, but rises to 44 μm² per μm³ by 5 eV. The sphere's plasmon needs ε₁ near −3.5 and a small ε₂.", "From 6.08 eV to 7.63 eV, ε₁ is negative for one polarisation and positive for another, and that is the widest of several such stretches. But to count as hyperbolic it has to be larger in size than ε₂ in both, and no such range is 0.05 eV wide. Within that stretch it comes nearest at 6.24 eV, where ε is −1.7 + 12i along a, 1.2 + 8.9i along b and 0.60 + 8.7i along c."]}, "run_times": {"this_property": ["r²SCAN single point with independent-particle optics (10 atoms, 630 k-points, 54 empty bands): 15 min on 4 vCPUs (AMD EPYC)."]}}